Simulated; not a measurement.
{"formula": "PdSe2", "space_group": "Pbca", "property": "relaxed structure and ground state", "method": {"name": "r²SCAN", "program": "VASP 6.6.1", "in_general": "The crystal is relaxed with density functional theory in VASP, a plane-wave PAW code, using r²SCAN, a meta-GGA functional, with spin. DFT starts from a learned potential's guess (PET-MAD or PET-OMat) where that lies near the starting structure, and from the starting structure too where the guess goes far. A few collinear magnetic orders are tried wherever a moment survives, and the relaxation keeps the starting symmetry unless such an order lowers it. All this is at 0 K, for perfectly ordered crystals, without zero-point energy, spin–orbit coupling, a Hubbard U or long-range dispersion forces. VASP gives the energies, forces and stresses, and our own optimiser moves the atoms and the cell, with the stress corrected for the finite cutoff."}, "values": {"volume_Å3_per_atom": 23.08, "density_g_per_cm3": 6.34, "formation_energy_eV_per_atom": -0.326, "cohesive_energy_eV_per_atom": 3.38, "band_gap_eV": 0.36, "least_direct_gap_eV": 0.92, "magnetic_order": "none"}, "structure": {"cell": {"a": 5.759, "b": 5.901, "c": 8.147}, "sites": [["Pd", "4a", 0, 0, 0], ["Se", "8c", 0.1112, 0.1189, 0.4111]], "relaxed_in": "r²SCAN", "starting_structure": "a measured one from the Crystallography Open Database", "before_relaxation": {"space_group": "Pbca", "cell": {"a": 5.72, "b": 5.8, "c": 7.67}, "sites": [["Pd", "4a", 0, 0, 0], ["Se", "8c", 0.11, 0.12, 0.41]]}}, "measured": ["Measured at an unlisted temperature: a = 5.720 Å, b = 5.800 Å and c = 7.670 Å (Naturwissenschaften 44, 229, 1957; COD 1539273). The relaxed volume is 8.8% larger. In the measured cell, the relaxed fractional coordinates put every atom within 0.02 Å of its measured place."], "notes_on_the_results": {"notes": ["Relaxed PdSe₂: space group Pbca, 12 atoms in the primitive cell, 23.08 Å³ per atom, 6.34 g/cm³", "Neighbours: Pd has 6 Se (2 at 2.45, 2 at 2.46 and 2 at 3.48 Å) [PdSe₄ square, angles 86 to 94°; 2 more Se at 3.66 Å]. Se has 1 Se at 2.39 Å and 3 Pd (1 at 2.45, 1 at 2.46 and 1 at 3.48 Å).", "The strongest bonds, judged by their lengths, form layers, and the shortest contact between those is Pd–Se at 3.48 Å.", "Formation energy: −0.326 eV per atom, from fcc Pd (space group Fm-3m, ferromagnetic in r²SCAN, unlike the real metal; the moments lower it by about 10 meV per atom) and trigonal Se (space group P3_121).", "Magnetism: no moments survive from a start with parallel spins.", "Band gap (r²SCAN): 0.36 eV, indirect, from Γ to a point near k = (0.35, 0.44, 0.03). The least direct gap is 0.92 eV, at a point near k = (0.29, 0, 0). Here k is in the reciprocal axes of the conventional cell."]}, "run_times": {"this_calculation": ["VASP, r²SCAN single point (12 atoms, 24 k-points, spin-polarised, light settings): 3.1 min on 4 vCPUs (Intel Xeon).", "VASP, r²SCAN single point (12 atoms, 128 k-points): 1.8 min on 16 vCPUs (AMD EPYC).", "The learned potential PET-OMat, finite-difference Hessian to precondition DFT's relaxation, 2 runs (12 atoms): 11 s each on 4 vCPUs (AMD EPYC).", "VASP, r²SCAN relaxation, 2 runs (12 atoms): 4.0 min (72 k-points, 3 steps) and 7.3 min (36 k-points, 10 steps) on 16 vCPUs.", "VASP, r²SCAN single point with band energies (12 atoms, 72 k-points, bands at 166 k-points): 6.9 min on 16 vCPUs (AMD EPYC).", "Together these used 5.6 vCPU-hours."]}}